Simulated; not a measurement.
{"reaction": "Ru(MeCp)2 → Ru(MeCp) + MeCp", "what": "Loss of MeCp from bis(methylcyclopentadienyl)ruthenium as a radical, in the gas", "ligands": {"MeCp": "methylcyclopentadienyl"}, "about": "Each species is calculated as one uncharged molecule in vacuum, in its lowest form found, whatever its form in a real solid, liquid or vapour. Molecules are chosen to fill series, and some have never been made.", "series": ["Loss of MeCp from M(MeCp)2 as a radical, in the gas", "Loss of X from RuX2 as a radical, in the gas"], "method": {"program": "Our DFT code, in Gaussian basis sets, with all electrons and scalar relativity (X2C).", "structures": "Shapes, conformers and spins were searched with the learned potential OrbMol-v2. The lowest few of each spin were then relaxed in PBE0-D3(BJ), which also gave the harmonic vibrations. That used x2c-TZVPPall on C and H, and the energies' basis on other atoms.", "energies": "Single points on those structures, each with a search for lower electronic states, in x2c-TZVPPall (quadruple zeta from K on) with added diffuse functions, and with no counterpoise correction. Open shells are unrestricted, and so is a singlet where that lowers it. Each species has the spin that is lowest in ωB97M-V, which is the main method. ωB97M(2) is a double hybrid. Its second-order term can fail badly for a partly filled d shell, above all in the first row.", "CCSD(T)": "On restricted Hartree–Fock orbitals, in x2c-TZVPPall, plus MP2's change on going to x2c-QZVPPall with added diffuse functions. Hf to Hg instead have cc-pwCVTZ-PP and cc-pwCVQZ-PP, with core potentials. The valence is correlated, with any shells just under it, and the rest is frozen. It isn't extrapolated to a complete basis.", "ωB97M-V in PySCF": "A repeat in a second code, PySCF, on the same structures, in def2-TZVPPD, which has core potentials beyond Kr and otherwise no relativity.", "thermal_terms": "An ideal gas at 1 bar, of rigid rotors with PBE0-D3(BJ)'s unscaled harmonic vibrations. The entropy of modes under about 100 cm⁻¹ is damped by Grimme's formula. Only one conformer counts, so entropies and free energies of floppy molecules are rough. All the methods share these terms, and the spin–orbit shift.", "charges_and_bond_orders": "Intrinsic charges and spin populations come from our DFT code's own form of intrinsic atomic orbitals, and bond orders are Wiberg–Mayer indices in similar orbitals.", "spin_orbit_coupling": "Its shift is that of self-consistent two-component PBE0, in a triple-zeta basis with spin–orbit core potentials on heavy atoms. A light degenerate radical has its first-order lowering instead, and a free F, Cl or Br atom has its hydride's shift plus that lowering (an atom's from our DFT code's built-in PBE atom)."}, "check_against_measurements": "This reaction counts as unchecked, as the check had too few cases like it. On 30 measured transition metals' bond enthalpies (nearly all to F, Cl or methyl, and none of them to Zr or Hf), ωB97M-V is off by a mean of 18 kJ/mol (4.8%), and passes the marks that were set beforehand.", "check_of_the_search": "Of 139 random reactions that were searched again, with 2.5 times the effort and other random starts, 0 of 263 species and 2 of 32 saddles came out over 4 kJ/mol lower. The largest fall in a barrier was 41 kJ/mol (13%). The reaction enthalpies moved by a mean of 0.1 kJ/mol (0.04%). That leaves out 1 whose repeat hadn't ended.", "doubts": ["Some of these results are doubtful; see the notes after them."], "products_less_reactants": {"enthalpy_at_298_K_kJ_per_mol": {"ωB97M-V": 570.1, "PBE0-D3(BJ)": 565.6, "r²SCAN-D4": 562.0, "ωB97M(2)": 621.6, "CCSD(T)": 604.5, "ωB97M-V in PySCF": 577.6}, "agreement": "The 6 values agree on its sign. They span 60 kJ/mol, or 10% of ωB97M-V's.", "its_parts_kJ_per_mol": {"ωB97M-V electronic energy": 589.0, "spin–orbit shift": -1.5, "PBE0-D3(BJ) zero-point energy": -22.0, "heating to 298 K": 4.5}, "PBE0-D3(BJ)_entropy_at_298_K_J_per_mol_K": 231, "ωB97M-V_Gibbs_energy_at_1_bar_kJ_per_mol": {"298 K": 501, "500 K": 453, "700 K": 406}, "D3(BJ)_dispersion's_part_of_PBE0's_value_kJ_per_mol": 19.9}, "the_broken_bond_in_PBE0-D3(BJ)": {"ligand": "MeCp", "binds": "by 5 of its 5 possible donor atoms", "distances_Å": {"Ru–C": [2.168, 2.169, 2.172, 2.173, 2.176]}, "sum_of_those_bonds'_orders": 1.71, "ligand's_intrinsic_charge_e": -0.29, "ligand's_Bader_charge_e": -0.3, "electronic_energy_to_part_the_unrelaxed_fragments_kJ_per_mol": 616, "their_relaxation_afterwards_kJ_per_mol": {"the rest": -10, "the ligand": -20}}, "ceilings_on_the_rate": {"method": "A rough ceiling, as no path was searched: the equilibrium constant, times the rate at which the two products would rejoin if every collision of hard spheres 5 Å across did so, and at most kT/h. A barrier to rejoining, a change of spin or the need to line up makes the real rate lower, perhaps by powers of ten. It's the forward rate alone, in the high-pressure limit, so a small molecule at a reactor's pressure can be far slower, and a surface far faster. The rates aren't checked against measurements, and an error of 10 kJ/mol changes one 8-fold at 300 °C. The methods share their entropies, whose error can be tenfold too, and isn't in the spread.", "200 °C": {"log10_of_the_rate_per_s": {"ωB97M-V": -41.0, "PBE0-D3(BJ)": -40.5, "r²SCAN-D4": -40.1, "ωB97M(2)": -46.7, "CCSD(T)": -44.8}, "spread_across_methods_in_powers_of_ten": 6.6, "in_ωB97M-V": {"set_by": "the products' parting", "ΔH_kJ_per_mol": 570, "log10_of_the_prefactor_of_exp(−ΔH/RT)_per_s": 21.9}}, "300 °C": {"log10_of_the_rate_per_s": {"ωB97M-V": -30.1, "PBE0-D3(BJ)": -29.6, "r²SCAN-D4": -29.3, "ωB97M(2)": -34.8, "CCSD(T)": -33.2}, "spread_across_methods_in_powers_of_ten": 5.4, "in_ωB97M-V": {"set_by": "the products' parting", "ΔH_kJ_per_mol": 570, "log10_of_the_prefactor_of_exp(−ΔH/RT)_per_s": 21.9}}, "400 °C": {"log10_of_the_rate_per_s": {"ωB97M-V": -22.3, "PBE0-D3(BJ)": -22.0, "r²SCAN-D4": -21.7, "ωB97M(2)": -26.3, "CCSD(T)": -25.0}, "spread_across_methods_in_powers_of_ten": 4.6, "in_ωB97M-V": {"set_by": "the products' parting", "ΔH_kJ_per_mol": 569, "log10_of_the_prefactor_of_exp(−ΔH/RT)_per_s": 21.8}}}, "species": [{"species": "Ru(MeCp)2", "name": "bis(methylcyclopentadienyl)ruthenium", "formula": "C12H14Ru", "spin": "singlet", "spins_tried": ["singlet", "triplet", "quintet"], "starts_relaxed": {"by the learned potential": 46, "by DFT, until clearly higher": 9}, "in_PBE0-D3(BJ)": {"bonds_to_the_centre": [{"ligand": "MeCp", "count": 2, "binds": "by 5 of its 5 possible donor atoms", "distances_Å": {"Ru–C": [2.168, 2.169, 2.172, 2.173, 2.176]}, "sum_of_those_bonds'_orders": 1.71, "ligand's_intrinsic_charge_e": -0.29}], "angles_degrees": {"MeCp–Ru–MeCp": [179]}, "centre's_charge_e": {"intrinsic": 0.57, "Bader": 0.61}, "dipole_moment_D": 0.55, "highest_filled_level_eV": -5.87, "orbital_gap_eV": 5.69, "zero_point_energy_kJ_per_mol": 591.0, "entropy_at_298_K_J_per_mol_K": 443, "strongest_harmonic_infrared_bands_[cm⁻¹,km/mol]": [[422, 30], [824, 46], [3042, 82], [3108, 23], [3135, 27]], "atoms_Å": "Ru 0.000 0.000 0.000; C -1.054 -0.403 1.851; C -1.996 -0.376 0.781; C -2.916 -1.478 0.385; C -1.947 0.932 0.212; C -0.985 1.702 0.925; C -0.431 0.874 1.941; H -0.854 -1.252 2.487; H -3.156 -1.424 -0.678; H -2.468 -2.453 0.582; H -3.855 -1.423 0.944; H -2.546 1.276 -0.617; H -0.724 2.731 0.732; H 0.325 1.164 2.654; C 1.909 -1.008 -0.219; C 0.919 -1.727 -0.953; C 0.543 -3.156 -0.764; C 0.416 -0.845 -1.954; C 1.087 0.406 -1.836; C 2.013 0.304 -0.761; H 2.483 -1.400 0.606; H 1.175 -3.810 -1.372; H -0.494 -3.330 -1.056; H 0.657 -3.456 0.278; H -0.345 -1.091 -2.679; H 0.924 1.275 -2.455; H 2.677 1.082 -0.419"}}, {"species": "Ru(MeCp)", "name": "(methylcyclopentadienyl)ruthenium", "formula": "C6H7Ru", "spin": "doublet", "⟨S²⟩_in_ωB97M-V": 0.757, "spins_tried": ["doublet", "quartet", "sextet"], "electronic_energies_of_other_low_spins_over_this_one_kJ_per_mol": {"quartet": {"ωB97M-V": 29.9, "PBE0-D3(BJ)": 30.5, "r²SCAN-D4": 31.0, "ωB97M(2)": 56.4}}, "starts_relaxed": {"by the learned potential": 58, "by DFT, until clearly higher": 3}, "in_PBE0-D3(BJ)": {"bonds_to_the_centre": [{"ligand": "MeCp", "count": 1, "binds": "by 5 of its 5 possible donor atoms", "distances_Å": {"Ru–C": [2.09, 2.118, 2.118, 2.162, 2.163]}, "sum_of_those_bonds'_orders": 2.4, "ligand's_intrinsic_charge_e": -0.32}], "centre's_charge_e": {"intrinsic": 0.32, "Bader": 0.31}, "centre's_intrinsic_spin_population": 0.81, "dipole_moment_D": 1.41, "highest_filled_level_eV": -3.98, "orbital_gap_eV": 2.29, "zero_point_energy_kJ_per_mol": 287.9, "entropy_at_298_K_J_per_mol_K": 354, "strongest_harmonic_infrared_bands_[cm⁻¹,km/mol]": [[238, 74], [796, 42], [851, 21], [1034, 23], [3037, 32]], "atoms_Å": "Ru 0.000 0.000 0.000; C -1.946 0.926 -0.184; C -1.064 1.662 0.687; C -0.669 3.087 0.511; C -0.765 0.847 1.837; C -1.323 -0.432 1.596; C -2.054 -0.383 0.346; H -2.411 1.304 -1.082; H 0.294 3.290 0.982; H -0.598 3.349 -0.546; H -1.408 3.752 0.968; H -0.200 1.157 2.703; H -1.261 -1.289 2.250; H -2.622 -1.199 -0.078"}}, {"species": "MeCp", "name": "methylcyclopentadienyl radical", "formula": "C6H7", "smiles": "CC1=CC=C[CH]1", "spin": "doublet", "⟨S²⟩_in_ωB97M-V": 0.765}], "notes_on_the_results": {"doubts": ["ωB97M-V's reaction energy is 34 kJ/mol below CCSD(T)'s 623 (both electronic), so the main value is unsure.", "The reaction energy by ωB97M(2) lies 52 kJ/mol outside the range of ωB97M-V, PBE0-D3(BJ) and r²SCAN-D4. Either side may be wrong, as where one determinant describes a species badly."]}, "run_times": ["search over shapes, conformers and spins, with the learned potential OrbMol-v2, 3 runs (13 to 27 atoms): 31 to 240 s each on 4 vCPUs (AMD EPYC).", "PBE0-D3(BJ) relaxations and vibrations, in our DFT code (27 atoms): 741 s on 16 vCPUs (AMD EPYC).", "single points in four functionals, with PBE0's charges and bond orders, in our DFT code (27 atoms): 336 s on 16 vCPUs (AMD EPYC).", "PBE0-D3(BJ) relaxations and vibrations, in our DFT code (14 atoms): 418 s on 8 vCPUs (AMD EPYC).", "single points in four functionals, with PBE0's charges and bond orders, in our DFT code, 2 runs (14 atoms): 272 to 273 s each on 8 vCPUs (AMD EPYC).", "PBE0-D3(BJ) relaxations and vibrations, in our DFT code (13 atoms): 57 s on 4 vCPUs (AMD EPYC).", "single points in four functionals, with PBE0's charges and bond orders, in our DFT code (13 atoms): 67 s on 4 vCPUs (AMD EPYC).", "PBE0 single points without and with spin–orbit coupling, in our DFT code (27 atoms): 24 s on 8 vCPUs (AMD EPYC).", "CCSD(T) in a triple-zeta basis, and MP2 in a quadruple-zeta one, in our DFT code (27 atoms): 65 s on one H200.", "PBE0 single points without and with spin–orbit coupling, in our DFT code, 2 runs (13 to 14 atoms): 19 to 116 s each on 4 vCPUs (AMD EPYC).", "CCSD(T) in a triple-zeta basis, and MP2 in a quadruple-zeta one, in our DFT code, in which at least one calculation stopped for want of memory (14 atoms): 1,358 s on 16 vCPUs (AMD EPYC).", "CCSD(T) in a triple-zeta basis, and MP2 in a quadruple-zeta one, in our DFT code (14 atoms): 877 s on 32 vCPUs (AMD EPYC).", "CCSD(T) in a triple-zeta basis, and MP2 in a quadruple-zeta one, in our DFT code (13 atoms): 118 s on 16 vCPUs (AMD EPYC).", "PBE0-D3(BJ) single points of the two unrelaxed fragments, in our DFT code (14 atoms): 14 s on 8 vCPUs (AMD EPYC)."]}